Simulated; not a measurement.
{"material": "amorphous B₅₅Al₂₆Y₁₉ oxide", "family": "silicate glasses and oxynitrides", "design": {"base": "B", "second": "Al", "second_percent": 26, "third": "Y", "third_percent": 19, "fourth": null, "fourth_percent": 0, "nitrogen": 0}, "nominal_atomic_percent": {"Al": 10.4, "B": 22.0, "O": 60.0, "Y": 7.6}, "method": "One cell of this glass, which learned potentials quenched from the melt and DFT then relaxed. One cell's values scatter about the glass's. Springs kept the hot anions from pairing. So fast a quench leaves more disorder than a real glass has, and the composition may really crystallise or unmix. VASP then calculated the cells in r²SCAN+rVV10 at one k-point, without spin. A cell counts as relaxed if no force is over 0.15 eV/Å. A learned potential proposes how the ions follow a strain or a field, and directions in which it slides are pinned. That can leave one cell's modulus a fifth too high. The moduli are Voigt's averages, an upper bound. Neighbours are counted within 1.32 times the cation's usual distance to its three nearest anions, and their means are over the cations. The mean bond length averages each kind of bond's median. The formation energy is from the elements' crystals and molecules, whose runs had their own cutoff and k-meshes, with no correction. The electrons' responses are plain r²SCAN's. The spectrum is of independent electrons on a finer mesh, with the empty bands raised by HSE06's shift. Tauc's line is fitted where α is 30,000 to 200,000 per cm, and no gap is given where it ends well below the cells' lowest transitions. The index is at 633 nm, from ε∞ in a finite field, with that spectrum's dispersion.", "check_against_measurements": {"summary": "Against measurements on dense films and bulk glasses of oxides and oxynitrides, this method's mean error, and its root-mean-square error in a change, were: density 1% low and 5% (45 cases); Young's modulus 18% low and 21% (29 cases); index 1% high and 3% (34 cases); dielectric constant κ 3% low and 37% (76 cases); Tauc gap 13% low and 23% (31 cases, and 1 with no value). Over amorphous materials of all sorts, they were 1% high and 2% for 50 bond lengths, and 1% high and 13% for 53 coordination numbers. No formation energy or thermal conductivity was compared.", "properties": {"density": {"bar": "met", "least_change_taken_as_resolved": "12%"}, "Young's modulus": {"bar": "missed, with an error in a change of 21% (23% among films), against a bar of 11% and 64% for predicting no change", "least_change_taken_as_resolved": "26%"}, "refractive index": {"bar": "missed, with an error in a change of 4.1% among films, against a bar of 3.5% and 19% for predicting no change", "least_change_taken_as_resolved": "7%"}, "dielectric constant κ": {"bar": "missed, with an error in a change of 37% (45% among films), against a bar of 15% and 90% for predicting no change", "least_change_taken_as_resolved": "57%"}, "Tauc gap": {"bar": "missed, with an error in a change of 23%, against a bar of 9% and 39% for predicting no change", "least_change_taken_as_resolved": "26%"}, "mean bond length": {"bar": "missed, with an error in a change of 2.7% among films, against a bar of 2% and 22% for predicting no change", "least_change_taken_as_resolved": "4%"}, "mean coordination number": {"bar": "missed, with an error in a change of 13% (15% among films), against a bar of 10% and 69% for predicting no change", "least_change_taken_as_resolved": "17%"}}}, "atoms_in_the_cell": {"Al": 11, "B": 22, "O": 60, "Y": 7}, "density_g_per_cm3": 3.069, "youngs_modulus_gpa": 87.536, "mean_coordination": 4.2, "mean_bond_length_angstrom": 1.797, "formation_energy_ev_per_atom": -2.995, "static_dielectric_constant": 7.45, "refractive_index": 1.653, "tauc_gap_ev": 6.894, "bulk_modulus_gpa": 66.823, "shear_modulus_gpa": 34.149, "electronic_dielectric_constant": 2.692, "hse06_gap_between_levels_at_gamma_ev": 6.519, "failures": [], "structure_from_the_learned_potential": {"cubic_cell_side_angstrom": 10.45, "positions_angstrom": {"Al": [[4.956, 0.198, 9.672], [3.252, 8.708, 4.272], [8.836, 3.542, 4.435], [9.304, 6.96, 4.608], [4.777, 8.77, 1.623], [6.076, 4.241, 7.712], [3.231, 2.245, 9.951], [8.066, 9.144, 3.394], [8.191, 2.579, 1.357], [3.853, 3.671, 3.198], [1.645, 4.887, 7.832]], "B": [[7.741, 6.536, 2.172], [1.327, 3.596, 10.276], [4.506, 4.576, 9.764], [7.366, 1.94, 6.301], [0.957, 3.199, 5.791], [1.195, 8.366, 0.208], [9.114, 0.119, 0.954], [0.987, 0.797, 6.497], [7.584, 5.837, 5.827], [5.356, 1.84, 1.515], [4.24, 8.761, 6.741], [7.13, 1.339, 8.187], [2.017, 9.886, 2.021], [7.994, 3.349, 9.319], [2.516, 10.221, 8.382], [1.124, 6.793, 4.293], [5.894, 8.866, 4.055], [9.927, 9.565, 5.631], [4.185, 3.192, 6.001], [4.048, 0.519, 5.704], [9.22, 8.721, 9.701], [5.317, 6.002, 2.113]], "O": [[1.815, 2.49, 0.529], [4.37, 3.981, 7.102], [6.904, 9.335, 4.839], [8.491, 6.608, 1.104], [7.789, 4.337, 8.386], [8.351, 7.968, 8.997], [3.526, 5.176, 0.032], [7.874, 0.816, 6.95], [4.108, 3.963, 4.88], [1.476, 10.405, 7.488], [1.576, 0.415, 2.765], [0.081, 8.146, 9.805], [0.239, 5.862, 8.183], [2.158, 3.804, 2.878], [6.348, 0.28, 8.672], [8.731, 9.926, 2.06], [6.625, 5.702, 2.347], [0.596, 4.572, 0.404], [5.393, 5.366, 9.031], [4.296, 5.282, 2.639], [2.062, 7.356, 0.318], [4.912, 7.985, 4.377], [6.676, 1.759, 1.29], [6.474, 2.441, 7.268], [0.058, 3.063, 4.775], [9.509, 1.428, 1.02], [4.853, 9.099, 10.378], [8.014, 7.104, 6.032], [2.446, 7.037, 3.994], [0.525, 7.042, 5.496], [4.608, 10.088, 6.666], [9.489, 8.918, 4.493], [4.129, 1.84, 6.011], [8.52, 5.196, 4.986], [3.093, 8.292, 6.1], [4.464, 1.212, 0.596], [1.322, 2.09, 6.547], [7.902, 2.015, 9.144], [9.018, 9.963, 10.165], [3.486, 10.442, 4.623], [9.647, 9.061, 6.85], [0.243, 0.254, 5.49], [4.64, 3.236, 9.637], [1.294, 9.544, 0.874], [3.333, 0.77, 8.902], [6.062, 9.264, 2.73], [8.331, 3.814, 0.106], [4.805, 2.436, 2.57], [8.038, 7.335, 3.3], [2.703, 8.934, 8.702], [4.951, 7.068, 1.333], [3.166, 9.099, 2.405], [1.531, 4.356, 6.162], [1.85, 3.549, 8.99], [7.684, 2.477, 5.152], [5.104, 7.888, 7.356], [6.405, 5.329, 6.278], [0.25, 6.392, 3.331], [2.809, 6.221, 7.736], [8.943, 3.273, 2.749]], "Y": [[0.627, 2.305, 2.541], [4.021, 7.176, 9.486], [1.038, 7.817, 7.522], [2.088, 5.715, 1.824], [9.171, 5.779, 9.719], [7.363, 8.973, 7.198], [4.131, 6.058, 5.958]]}}, "structure_relaxed_by_dft": {"cubic_cell_side_angstrom": 10.463, "positions_angstrom": {"Al": [[4.97, 0.179, 9.684], [3.25, 8.727, 4.28], [8.838, 3.558, 4.41], [9.309, 6.974, 4.598], [4.79, 8.785, 1.618], [6.096, 4.261, 7.713], [3.246, 2.227, 9.967], [8.081, 9.174, 3.396], [8.219, 2.586, 1.324], [3.857, 3.649, 3.224], [1.66, 4.884, 7.841]], "B": [[7.708, 6.579, 2.162], [1.351, 3.612, 10.296], [4.536, 4.558, 9.797], [7.368, 1.949, 6.282], [0.948, 3.226, 5.789], [1.207, 8.384, 0.208], [9.14, 0.142, 0.981], [0.989, 0.805, 6.498], [7.577, 5.843, 5.809], [5.38, 1.839, 1.512], [4.243, 8.732, 6.757], [7.14, 1.34, 8.173], [2.041, 9.932, 2.013], [8.026, 3.356, 9.295], [2.52, 10.218, 8.391], [1.113, 6.816, 4.281], [5.91, 8.877, 4.051], [9.937, 9.577, 5.643], [4.178, 3.16, 6.057], [4.03, 0.5, 5.762], [9.215, 8.72, 9.728], [5.29, 6.018, 2.172]], "O": [[1.841, 2.5, 0.537], [4.378, 3.989, 7.131], [6.91, 9.358, 4.843], [8.37, 6.664, 1.035], [7.816, 4.358, 8.369], [8.361, 7.973, 8.988], [3.559, 5.161, 0.063], [7.86, 0.808, 6.924], [4.093, 3.892, 4.912], [1.505, 10.423, 7.473], [1.584, 0.448, 2.752], [0.078, 8.158, 9.83], [0.251, 5.857, 8.195], [2.168, 3.805, 2.886], [6.352, 0.292, 8.676], [8.798, 10.052, 2.151], [6.603, 5.745, 2.403], [0.62, 4.588, 0.421], [5.419, 5.354, 9.056], [4.296, 5.279, 2.727], [2.067, 7.361, 0.328], [4.912, 8.01, 4.372], [6.702, 1.775, 1.274], [6.487, 2.462, 7.261], [0.047, 3.105, 4.77], [9.548, 1.456, 0.962], [4.89, 9.085, 10.379], [8.009, 7.111, 6.022], [2.436, 7.074, 3.971], [0.513, 7.051, 5.492], [4.611, 10.06, 6.693], [9.489, 8.921, 4.513], [4.11, 1.809, 6.119], [8.516, 5.21, 4.961], [3.096, 8.268, 6.106], [4.486, 1.19, 0.603], [1.288, 2.112, 6.556], [7.938, 2.02, 9.112], [8.975, 9.93, 10.251], [3.443, 10.458, 4.68], [9.661, 9.08, 6.873], [0.243, 0.253, 5.492], [4.658, 3.216, 9.661], [1.328, 9.574, 0.857], [3.339, 0.742, 8.936], [6.101, 9.257, 2.714], [8.366, 3.818, 0.075], [4.828, 2.444, 2.566], [8.075, 7.367, 3.274], [2.697, 8.923, 8.71], [4.888, 7.069, 1.388], [3.197, 9.155, 2.411], [1.549, 4.375, 6.163], [1.868, 3.556, 9.003], [7.694, 2.492, 5.135], [5.11, 7.856, 7.364], [6.395, 5.326, 6.256], [0.24, 6.409, 3.316], [2.824, 6.213, 7.753], [8.945, 3.286, 2.725]], "Y": [[0.625, 2.33, 2.526], [4.03, 7.162, 9.499], [1.031, 7.812, 7.527], [2.131, 5.73, 1.841], [9.209, 5.79, 9.748], [7.367, 8.971, 7.197], [4.121, 6.037, 5.944]]}}, "run_times": ["melt and quench on the learned potential PET-MAD-S 1.6 (with VASP's single points, to correct its pressure), 6 runs (100 atoms): 7,512 to 9,359 s each on 4 vCPUs (AMD EPYC).", "r²SCAN+rVV10 relaxation in VASP, 6 runs (100 atoms): 289 to 448 s each on 16 vCPUs (AMD EPYC, Intel Xeon).", "r²SCAN response to a field in VASP, 4 runs (100 atoms): 852 to 1,066 s each on 16 vCPUs (AMD EPYC, Intel Xeon).", "r²SCAN+rVV10 force constants in VASP, 4 runs (100 atoms): 398 to 530 s each on 16 vCPUs (AMD EPYC, Intel Xeon).", "r²SCAN+rVV10 elastic constants in VASP, 6 runs (100 atoms): 588 to 1,142 s each on 16 vCPUs (AMD EPYC, Intel Xeon).", "HSE06 levels in VASP, 4 runs (100 atoms): 97 to 204 s each on 16 vCPUs (AMD EPYC, Intel Xeon).", "r²SCAN optical spectrum in VASP, 4 runs (100 atoms): 503 to 747 s each on 16 vCPUs (AMD EPYC, Intel Xeon)."]}